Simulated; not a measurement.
{"material": "amorphous Ge₃₇As₁₄Te₂₉Se₂₀", "family": "selector and phase-change alloys", "design": {"base": "Ge", "second": "Te", "second_percent": 29, "third": "As", "third_percent": 14, "fourth": "Se", "fourth_percent": 20}, "nominal_atomic_percent": {"As": 14.0, "Ge": 37.0, "Se": 20.0, "Te": 29.0}, "method": "One cell of this glass, which learned potentials quenched from the melt and DFT then relaxed. One cell's values scatter about the glass's. The melts were cooled under a load, which was chosen to bring six trial glasses near their measured densities. So fast a quench leaves more disorder than a real glass has, and the composition may really crystallise or unmix. VASP then calculated the cells in r²SCAN+rVV10 at one k-point, without spin. A cell counts as relaxed if no force is over 0.15 eV/Å. A learned potential proposes how the ions follow a strain or a field, and directions in which it slides are pinned. That can leave one cell's modulus a fifth too high. The moduli are Voigt's averages, an upper bound. Neighbours are counted within 0.4 Å of the sum of their covalent radii but not across four-membered rings, and their means are over the atoms. The mean bond length averages each kind of bond's median. The formation energy is from the elements' crystals and molecules, whose runs had their own cutoff and k-meshes, with no correction. The electrons' responses are plain r²SCAN's. The spectrum is of independent electrons on a finer mesh, with the empty bands raised by HSE06's shift. Tauc's line is fitted where α is 100,000 to 400,000 per cm. The index is at 1550 nm, from that spectrum alone. The index leaves out the defects' absorption, below the Tauc gap or under 0.25 eV in r²SCAN. A nearly gapless cell's index can be a fifth from the others'.", "check_against_measurements": {"summary": "Against measurements on chalcogenide films and glasses, this method's mean error, and its root-mean-square error in a change, were: density 3% low and 4% (32 cases, and 1 with no value); Young's modulus 14% low and 20% (32 cases); index 7% high and 11% (18 cases); dielectric constant κ 4% high and 24% (8 cases, and 2 with no value); Tauc gap 22% low and 29% (27 cases). Over amorphous materials of all sorts, they were 1% high and 2% for 50 bond lengths, and 1% high and 13% for 53 coordination numbers. Between like materials the Tauc gap did no better than predicting no change. There were too few cases to judge dielectric constant κ. No formation energy or thermal conductivity was compared.", "properties": {"density": {"bar": "met", "least_change_taken_as_resolved": "10%"}, "Young's modulus": {"bar": "missed, with an error in a change of 20%, against a bar of 13% and 44% for predicting no change", "least_change_taken_as_resolved": "22%"}, "refractive index": {"bar": "missed, with an error in a change of 11%, against a bar of 3.5% and 22% for predicting no change", "least_change_taken_as_resolved": "13%"}, "mean bond length": {"bar": "missed, with an error in a change of 2.7% among films, against a bar of 2% and 22% for predicting no change", "least_change_taken_as_resolved": "4%"}, "mean coordination number": {"bar": "missed, with an error in a change of 13% (15% among films), against a bar of 10% and 69% for predicting no change", "least_change_taken_as_resolved": "17%"}}, "failed": {"Tauc gap, between like materials": "an error in a change of 29%, against a bar of 9% and 24% for predicting no change"}}, "atoms_in_the_cell": {"As": 14, "Ge": 37, "Se": 20, "Te": 29}, "density_g_per_cm3": 5.081, "youngs_modulus_gpa": 24.376, "mean_coordination": 2.84, "mean_bond_length_angstrom": 2.573, "formation_energy_ev_per_atom": -0.015, "static_dielectric_constant": 20.13, "refractive_index": 3.91, "tauc_gap_ev": 0.689, "bulk_modulus_gpa": 19.861, "shear_modulus_gpa": 9.408, "electronic_dielectric_constant": 12.312, "hse06_gap_between_levels_at_gamma_ev": 0.996, "failures": [], "structure_from_the_learned_potential": {"cubic_cell_side_angstrom": 14.29, "positions_angstrom": {"As": [[9.582, 3.186, 12.344], [6.873, 7.566, 4.435], [10.64, 6.111, 10.36], [7.166, 7.676, 10.824], [4.728, 11.224, 8.906], [10.989, 8.394, 11.255], [4.263, 10.538, 3.303], [2.271, 9.343, 2.59], [1.902, 7.692, 12.98], [9.366, 0.815, 13.037], [8.588, 5.944, 11.777], [6.879, 0.771, 13.144], [8.911, 9.291, 10.178], [6.202, 8.856, 6.443]], "Ge": [[7.521, 0.703, 3.088], [12.78, 9.84, 6.633], [5.318, 6.781, 7.478], [10.391, 1.593, 4.538], [3.14, 4.616, 13.271], [13.989, 2.932, 6.19], [1.903, 9.947, 12.08], [13.671, 13.461, 6.23], [6.814, 2.942, 0.015], [9.105, 8.636, 4.147], [12.521, 7.244, 2.427], [10.967, 4.947, 5.907], [13.575, 7.443, 13.522], [3.183, 2.814, 0.76], [0.795, 13.919, 0.477], [0.28, 11.524, 10.017], [1.909, 7.287, 4.068], [7.278, 6.243, 8.823], [4.918, 3.44, 7.799], [12.935, 0.27, 13.742], [4.067, 12.744, 1.225], [5.913, 5.83, 1.175], [12.125, 3.001, 12.55], [13.184, 6.207, 6.114], [7.13, 12.826, 11.01], [3.128, 8.047, 0.735], [4.085, 9.85, 5.65], [6.235, 9.224, 2.668], [10.823, 11.821, 11.751], [13.085, 11.9, 2.79], [3.532, 2.179, 4.788], [2.649, 4.219, 8.859], [1.138, 0.679, 2.619], [0.05, 4.894, 9.177], [3.635, 12.927, 10.364], [7.603, 0.715, 6.835], [9.897, 12.368, 4.331]], "Se": [[13.417, 0.083, 3.694], [12.884, 0.988, 11.468], [14.155, 11.204, 12.336], [1.496, 3.025, 2.479], [0.932, 4.931, 5.907], [9.037, 3.8, 0.331], [12.558, 2.376, 0.51], [14.133, 11.288, 5.078], [1.434, 13.59, 9.807], [2.341, 8.393, 6.218], [0.923, 11.738, 1.294], [9.962, 0.469, 2.518], [13.658, 7.959, 4.458], [1.777, 9.709, 9.687], [5.061, 1.272, 6.713], [6.949, 12.169, 8.675], [13.77, 5.768, 1.114], [5.671, 4.742, 13.103], [3.48, 5.852, 1.649], [5.041, 4.985, 5.933]], "Te": [[12.366, 3.279, 4.089], [13.569, 7.368, 8.397], [10.004, 10.128, 6.141], [2.639, 2.717, 11.11], [5.421, 2.851, 2.225], [3.083, 0.418, 13.808], [7.099, 3.693, 9.34], [12.396, 11.737, 8.649], [10.855, 14.102, 6.392], [3.268, 13.921, 3.705], [7.271, 12.975, 4.952], [9.514, 14.082, 10.621], [8.28, 2.883, 5.221], [6.819, 13.318, 0.874], [11.26, 12.653, 0.025], [9.712, 6.864, 8.029], [4.797, 0.997, 10.42], [1.663, 1.346, 6.652], [4.03, 11.449, 12.537], [8.35, 10.728, 12.351], [10.238, 6.343, 3.417], [8.601, 10.289, 2.171], [12.405, 3.228, 8.241], [12.286, 9.371, 1.07], [5.675, 8.557, 0.175], [3.681, 6.603, 9.532], [3.617, 12.125, 6.755], [10.025, 7.374, 13.473], [13.932, 4.821, 11.869]]}}, "structure_relaxed_by_dft": {"cubic_cell_side_angstrom": 14.336, "positions_angstrom": {"As": [[9.56, 3.264, 12.39], [6.938, 7.651, 4.477], [10.666, 6.299, 10.482], [7.116, 7.756, 10.753], [4.817, 11.201, 8.952], [10.914, 8.582, 11.396], [4.166, 10.5, 3.304], [2.217, 9.268, 2.537], [1.908, 7.663, 13.001], [9.397, 0.888, 13.059], [8.542, 6.04, 11.786], [6.882, 0.686, 13.203], [8.882, 9.409, 10.179], [6.201, 8.868, 6.479]], "Ge": [[7.534, 0.728, 3.146], [12.933, 9.929, 6.6], [5.381, 6.724, 7.423], [10.456, 1.643, 4.545], [3.196, 4.532, 13.158], [13.955, 3.035, 6.343], [1.878, 9.943, 12.161], [13.813, 13.496, 6.184], [6.858, 2.876, 0.028], [9.163, 8.715, 4.178], [12.449, 7.33, 2.462], [10.935, 4.92, 6.157], [13.619, 7.412, 13.564], [3.201, 2.836, 0.722], [0.774, 13.952, 0.463], [0.332, 11.562, 10.01], [1.789, 7.17, 3.964], [7.379, 6.258, 8.767], [5.07, 3.412, 7.905], [12.947, 0.225, 13.799], [4.056, 12.758, 1.292], [5.977, 5.758, 1.162], [12.116, 3.022, 12.676], [13.117, 6.317, 6.239], [7.221, 13.069, 10.848], [3.177, 7.973, 0.712], [4.046, 9.768, 5.635], [6.257, 9.292, 2.688], [10.866, 11.921, 11.739], [13.173, 11.952, 2.834], [3.511, 2.192, 4.863], [2.712, 4.106, 8.693], [1.116, 0.717, 2.588], [0.073, 5.008, 9.268], [3.715, 12.896, 10.442], [7.593, 0.672, 6.809], [9.928, 12.446, 4.307]], "Se": [[13.458, 0.131, 3.7], [12.942, 1.028, 11.557], [14.139, 11.204, 12.306], [1.489, 3.063, 2.402], [0.861, 5.044, 6.159], [9.035, 3.865, 0.362], [12.501, 2.29, 0.578], [0.045, 11.303, 5.013], [1.524, 13.628, 9.883], [2.43, 8.136, 6.125], [0.91, 11.766, 1.293], [9.979, 0.49, 2.533], [13.622, 8.0, 4.49], [1.887, 9.781, 9.735], [5.083, 1.234, 6.729], [7.02, 12.22, 8.591], [13.757, 5.845, 1.197], [5.701, 4.652, 13.101], [3.563, 5.806, 1.696], [5.195, 4.885, 5.932]], "Te": [[12.444, 3.382, 4.183], [13.445, 7.478, 8.581], [10.11, 10.225, 6.135], [2.755, 2.687, 11.058], [5.424, 2.886, 2.216], [3.091, 0.371, 13.864], [7.392, 3.69, 9.276], [12.506, 11.823, 8.628], [10.939, 14.16, 6.382], [3.2, 13.988, 3.747], [7.275, 12.972, 4.934], [9.643, 14.267, 10.601], [8.312, 2.895, 5.222], [6.813, 13.317, 0.923], [11.195, 12.685, 14.328], [9.829, 6.994, 8.077], [4.943, 0.869, 10.503], [1.572, 1.398, 6.73], [4.044, 11.389, 12.649], [8.307, 10.915, 12.289], [10.188, 6.391, 3.455], [8.695, 10.311, 2.147], [12.293, 3.407, 8.362], [12.222, 9.452, 1.094], [5.713, 8.549, 0.191], [3.776, 6.517, 9.47], [3.588, 12.035, 6.832], [9.933, 7.404, 13.557], [13.933, 4.813, 12.013]]}}, "run_times": ["melt and quench on a learned NEP in LAMMPS, and an anneal on PET-MAD-S 1.6, 6 runs (100 atoms): 1,151 to 1,522 s each on 4 vCPUs (AMD EPYC).", "r²SCAN+rVV10 relaxation in VASP, 6 runs (100 atoms): 358 to 1,002 s each on 16 vCPUs (AMD EPYC, Intel Xeon).", "r²SCAN response to a field in VASP, 4 runs (100 atoms): 1,507 to 4,829 s each on 16 vCPUs (AMD EPYC, Intel Xeon).", "r²SCAN+rVV10 force constants in VASP, 4 runs (100 atoms): 490 to 792 s each on 16 vCPUs (AMD EPYC).", "r²SCAN+rVV10 elastic constants in VASP, 6 runs (100 atoms): 626 to 1,110 s each on 16 vCPUs (AMD EPYC, Intel Xeon).", "HSE06 levels in VASP, 4 runs (100 atoms): 219 to 263 s each on 16 vCPUs (AMD EPYC).", "r²SCAN optical spectrum in VASP, 4 runs (100 atoms): 426 to 732 s each on 16 vCPUs (AMD EPYC)."]}